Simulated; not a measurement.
{"subject": "Segregation of F to the coincidence interface of Cu(111) with N-terminated WC-type TaN(0001)", "series": ["Guests at the coincidence interface of Cu(111) with N-terminated WC-type TaN(0001), in which the guest changes", "F at the interfaces of Cu (fcc), in which the other material or the faces that meet changes"], "method": "Plane-wave PAW r²SCAN, at a cutoff of 570 eV, with no spin–orbit coupling, zero-point energy or entropy. The periodic cell has 147 sites and one guest for every 0.66 nm² of the interface, 8.8 Å from its images. Its size is fixed, and its second interface, whose atoms are held, is 14.0 Å away across the Cu. The learned potential PET-MAD proposed forms at the interface from 50 starts. r²SCAN relaxed 6 of those forms, mostly the likeliest to be lowest. The perfect crystal, in a cell of 108 sites, was searched likewise. The starts had the guest both on sites and in holes, and an atom that it replaces goes to the perfect crystal. A guest beside a vacancy wasn't tried, and a large one may lie lower there. Nor was it tried on the sites of the TaN or inside that, where it may lie lower. Relaxations ran to 0.015 eV/Å, looser than the program's default, on 6 k-points with a Gaussian smearing of 0.25 eV. Each energy is a single point on 35 k-points, at a smearing of 0.15 eV, with a search for lower electronic states, extrapolated to no smearing. In those the program solves a few k-points and interpolates to the rest, which isn't its default, and the search's trials take a coarser mesh. The other cells' meshes are about as dense. The other methods are such single points on r²SCAN's lowest structures, scaled to their own volume of Cu: PBEsol (510 eV, lengths × 0.9964) and RPBE (510 eV, lengths × 1.0269). Neighbours are an element's atoms up to 1.25 times as far as its nearest. A segregation energy is a form's energy less that of the guest's lowest form in the perfect crystal, so a negative one means that the interface binds it. Whether the guest would dissolve or precipitate isn't tested.", "known_errors": "In our tests on 6 cases at interfaces, twice the area moved the lowest segregation energy by 0.04 eV on average (8% of the mean size, and at most 0.11 eV), and the change in the work of separation by 0.07 eV on average (8% of the mean size, and at most 0.18 eV). Harder searches on other potentials found a form over 0.05 eV lower, in the bulk or at the interface, in none of 20 random cases, and on the faces in 4 of 20. None of those tests had a compound wire or SiO2. ", "lab_check": "Too few measurements could be compared to pass or fail our segregation energies at interfaces. Against the only one, a loosely measured enthalpy at Al's interface with Al₂O₃, r²SCAN bound the guest too weakly, by 57% of the measured size.", "clean_interface": {"method": "r²SCAN", "surface_cells_of_wire_and_partner": [4, 3], "angle_between_their_shortest_lattice_vectors_deg": 30.0, "wire_strain_percent": 0, "partner_principal_strains_percent": [-0.6, -0.6], "wire_thickness_A": 14.0, "partner_thickness_A": 9.9, "wire_atoms_in_a_full_layer": 12, "wire_atoms_added_at_the_interface": 0, "wires_outer_layers": [{"atoms": 12, "spacing_from_the_partners_first_layer_A": 1.65}], "pairs_across_the_interface": {"Cu-N": {"shortest_A": 1.88, "within_2.44_A": {"pairs_per_nm2": 31.6, "mean_A": 2.1}}, "Cu-Ta": {"shortest_A": 2.92, "within_3.62_A": {"pairs_per_nm2": 40.6, "mean_A": 3.34}}}, "work_of_parting_one_layer_within_the_wire_J_m2": 3.32, "found_by": "learned potentials' searches over translations and the number of the wire's atoms, with the lowest forms relaxed in r²SCAN. The orientation and termination were chosen, and the interface was kept sharp."}, "in_the_perfect_crystal": [{"form": "in place of Cu", "r²SCAN": {"site_without_the_guest": {"neighbours": "12 Cu at a mean 2.53 Å", "Voronoi_volume_A3": 11.4}, "guest_off_that_site_A": 0.41, "guest_to_neighbours_A": {"Cu": [2.27, 2.3, 2.31, 2.34, 2.56, 2.56, 2.62, 2.62, 2.81, 2.83, 2.84]}, "guest_Voronoi_volume_A3": 11.7, "largest_move_of_the_host_A": 0.05, "guest_Bader_charge_e": -0.75}}, {"form": "interstitial", "r²SCAN": {"nearest_site_of_the_clean_cell_A": 1.54, "guest_to_neighbours_A": {"Cu": [1.92, 1.92, 1.93, 1.93]}, "guest_Voronoi_volume_A3": 9.8, "largest_move_of_the_host_A": 0.38, "guest_Bader_charge_e": -0.76, "above_the_lowest_eV": 0.9}}], "at_the_interface": [{"form": "in place of Cu, 1.4 Å from the plane", "such_places_per_nm2": 13.55, "r²SCAN": {"site_without_the_guest": {"neighbours": "2 N at a mean 2.13 Å, 9 Cu at a mean 2.54 Å and 3 Ta at a mean 3.39 Å", "Voronoi_volume_A3": 10.9}, "guest_off_that_site_A": 0.73, "guest_to_neighbours_A": {"Cu": [2.08, 2.15, 2.26, 2.37, 2.47, 2.52], "N": [2.71, 2.73, 3.24]}, "guest_Voronoi_volume_A3": 11.1, "largest_move_of_the_host_A": 0.18, "guest_Bader_charge_e": -0.75, "segregation_energy_eV": -0.66}}, {"form": "in place of Cu, 1.0 Å from the plane (the tightest site)", "such_places_per_nm2": 4.52, "r²SCAN": {"site_without_the_guest": {"neighbours": "1 N at a mean 1.88 Å and 9 Cu at a mean 2.50 Å", "Voronoi_volume_A3": 10.5}, "guest_off_that_site_A": 0.49, "guest_to_neighbours_A": {"Cu": [2.11, 2.11, 2.12, 2.58, 2.58, 2.58], "N": [2.44]}, "guest_Voronoi_volume_A3": 10.8, "largest_move_of_the_host_A": 0.07, "guest_Bader_charge_e": -0.74, "segregation_energy_eV": -0.28}}, {"form": "in place of Cu, 2.9 Å from the plane", "such_places_per_nm2": 13.55, "r²SCAN": {"site_without_the_guest": {"neighbours": "12 Cu at a mean 2.53 Å", "Voronoi_volume_A3": 11.4}, "guest_off_that_site_A": 0.45, "guest_to_neighbours_A": {"Cu": [2.01, 2.27, 2.29]}, "guest_Voronoi_volume_A3": 11.5, "largest_move_of_the_host_A": 0.13, "guest_Bader_charge_e": -0.75, "segregation_energy_eV": 0.06}}, {"form": "in place of Cu, 2.8 Å from the plane (the roomiest site)", "such_places_per_nm2": 4.52, "r²SCAN": {"site_without_the_guest": {"neighbours": "12 Cu at a mean 2.54 Å", "Voronoi_volume_A3": 11.5}, "guest_off_that_site_A": 0.56, "guest_to_neighbours_A": {"Cu": [2.19, 2.21, 2.22, 2.55, 2.58, 2.59, 2.6, 2.61, 2.64]}, "guest_Voronoi_volume_A3": 11.7, "largest_move_of_the_host_A": 0.09, "guest_Bader_charge_e": -0.75, "segregation_energy_eV": 0.12}}, {"form": "interstitial, 1.5 Å from the plane", "such_places_per_nm2": 13.55, "r²SCAN": {"nearest_site_of_the_clean_cell_A": 0.89, "guest_to_neighbours_A": {"Cu": [1.92, 2.02, 2.07, 2.17, 2.36]}, "guest_Voronoi_volume_A3": 9.7, "largest_move_of_the_host_A": 1.08, "guest_Bader_charge_e": -0.77, "segregation_energy_eV": 0.74}}, {"form": "interstitial, 1.4 Å from the plane", "such_places_per_nm2": 13.55, "r²SCAN": {"nearest_site_of_the_clean_cell_A": 1.41, "guest_to_neighbours_A": {"Cu": [1.93, 1.93, 1.93, 1.97], "N": [2.6, 2.77, 3.21]}, "guest_Voronoi_volume_A3": 9.6, "largest_move_of_the_host_A": 0.52, "guest_Bader_charge_e": -0.76, "segregation_energy_eV": 0.76}}], "lowest_form": {"segregation_energy_eV": {"r²SCAN": -0.66, "PBEsol": -0.63, "RPBE": -0.69}, "agreement": "The methods agree on the sign. In r²SCAN, PBEsol and RPBE the interface binds the guest. They span 0.06 eV, or 9% of the largest."}, "cohesion": {"method": "The cell is parted between its two materials by 13 Å of vacuum, with a dipole correction, and relaxed. The change in the work of separation is the guest's energy on the faces less that in its lowest form at the interface (Rice and Wang's measure), so a positive one strengthens it and a negative one embrittles it. This is ideal brittle parting, with no plasticity, and it matters only as far as the guest gathers there. r²SCAN relaxed 5 forms on the faces, all but one from the potential. The two materials stay joined at the cell's second interface.", "lab_check": "This sort missed its lab check, of the sign of a guest's effect on adhesion. With the guest in the lowest form that counted on either face, r²SCAN (in some cases r²SCAN+rVV10) had the right sign in 12 of 13 cases where it lowers a measured adhesion, and in 6 of 11 where it raises one (3 of 11 before we found values on oxides' faces unsound, and stopped counting them). With the guest kept on the wire's face those were 9 of 13 and 9 of 11. Most of the measurements are loose, and a bare face can be far more reactive than a real one.", "doubts": ["Some of these results are doubtful; see the notes after them."], "with_the_guest_on_the_face_of_the_wire": {"form": "added, 1.4 Å beyond the outermost plane of the face of Cu", "r²SCAN": {"guest_to_neighbours_A": {"Cu": [2.05, 2.05, 2.06]}, "largest_move_of_the_host_A": 0.09, "guest_Bader_charge_e": -0.72, "change_in_work_function_eV": 0.21, "segregation_energy_eV": -2.43}, "change_in_work_of_separation_eV_per_guest": {"r²SCAN": -1.77, "PBEsol": -1.86, "RPBE": -1.53}, "at_this_coverage": {"r²SCAN": {"J_m2": -0.43, "percent_of_the_clean_work": -17.9}}, "agreement": "The methods agree on the sign. In r²SCAN, PBEsol and RPBE it lowers the work of this parting, which isn't the easiest. They span 0.33 eV, or 18% of the largest."}, "with_the_guest_on_the_face_of_the_other_material": {"form": "added, on an atom of Ta that has come out through the N layer of the face of TaN", "r²SCAN": {"guest_to_neighbours_A": {"Ta": [1.87]}, "largest_move_of_the_host_A": 0.08, "guest_Bader_charge_e": -0.66, "change_in_work_function_eV": 1.86, "segregation_energy_eV": -4.99}, "change_in_work_of_separation_eV_per_guest": {"r²SCAN": -4.33, "PBEsol": -4.39, "RPBE": -4.24}, "at_this_coverage": {"r²SCAN": {"J_m2": -1.04, "percent_of_the_clean_work": -43.9}}, "agreement": "The methods agree on the sign. In r²SCAN, PBEsol and RPBE it lowers the work of separation of the interface. They span 0.15 eV, or 3% of the largest."}, "notes_on_the_results": {"doubts": ["Relaxed again without the guest, the host of the form on the TaN ends in another form, 0.75 eV below the clean parted cell in r²SCAN. The guest's energies there count from that host. If it takes that form only once the guest has gone, they're too high by as much.", "In r²SCAN, on the faces, the cell without the guest is magnetic, which may be an artefact.", "So its faces are metastable, and the value of a guest that disturbs them is unsure by up to about 1.1 eV."]}}, "structure": {"about": "The lowest form at the interface, relaxed in r²SCAN, in Å, from the guest outwards. The interface is normal to z.", "cell": [[7.585, 4.379, 0.0], [-7.585, 4.379, 0.0], [0.0, 0.0, 23.935]], "atoms": "F 0.00 0.00 0.00; Cu -1.19 0.60 -1.59; Cu 1.46 0.60 -1.46; Cu 0.12 -1.67 -1.52; Cu -1.15 2.03 0.44; Cu -2.37 -0.16 0.69; Cu 1.37 1.99 0.69; N -1.15 -0.98 2.24; Cu -1.18 -2.35 0.70; N 1.47 0.53 2.24; Cu 1.37 -2.33 0.45; Cu 2.67 -0.12 0.69; Cu 0.15 2.80 -1.48; Cu -2.39 -1.61 -1.47; N -1.11 1.97 2.31; Cu 2.67 -1.60 -1.47; Ta 0.56 -0.93 3.42; N 1.41 -2.40 2.32; Cu 0.16 1.30 -3.54; Cu -1.13 -0.90 -3.56; Cu 1.40 -0.89 -3.53; Cu -3.66 0.56 -1.40; Cu -2.41 2.77 -1.48; Ta -1.95 0.50 3.46; Ta 0.58 1.96 3.46; Cu 2.64 2.76 -1.46; Cu 3.94 0.54 -1.46; Cu -3.73 2.02 0.66; N -3.64 0.52 2.22; Cu 0.17 4.24 0.66; N 1.41 3.44 2.21; Cu 3.94 2.01 0.46; Cu -2.41 1.30 -3.55; Cu 2.68 1.30 -3.53; N 3.95 -0.94 2.22; Ta -1.95 -2.42 3.49; Cu 0.14 -3.10 -3.52; Ta 3.11 0.50 3.49; Cu -4.89 -0.22 0.66; N 3.95 1.97 2.34; Cu -1.12 3.49 -3.52; Cu -3.65 -0.89 -3.51; Cu 1.41 3.49 -3.54; N -1.11 -0.95 4.96; N 1.42 0.51 4.96; Ta 0.58 -3.87 3.48; Ta 3.11 -2.41 3.48; Cu 5.22 -0.22 0.67; Cu 3.93 -0.89 -3.54; N -1.11 1.96 4.96; Cu 0.14 -0.18 -5.60; N 1.42 -2.41 4.96; Ta -4.48 -0.94 3.47; Cu -1.12 2.01 -5.60; Cu -2.39 -0.18 -5.60; Cu 1.41 2.02 -5.60; N -3.64 0.51 4.96; Cu -1.12 -2.37 -5.59; Cu -4.91 1.29 -3.52; N 1.42 3.43 4.96; Cu 2.67 -0.18 -5.59; Cu 1.41 -2.37 -5.59; Cu -6.16 0.56 -1.46; Cu 5.20 1.28 -3.51; N 3.95 -0.96 4.97; Ta 0.58 -0.95 6.37; Cu 6.45 0.58 -1.38; N 3.95 1.97 4.98; Ta 5.63 -0.95 3.48; Ta -1.95 0.51 6.38; Ta 0.58 1.97 6.38; N 6.47 0.51 2.23; Cu -3.65 2.02 -5.60; Cu 0.14 4.20 -5.59; Ta -1.95 -2.41 6.39; Ta 3.10 0.51 6.39; Cu 3.94 2.01 -5.59; Cu -4.91 -0.18 -5.59; Ta 0.58 -3.87 6.38; Ta 3.10 -2.41 6.38; Cu 5.20 -0.18 -5.59; Cu -1.12 0.53 -7.66; Cu 1.41 0.54 -7.64; Cu 0.14 -1.65 -7.66; Ta -4.48 -0.95 6.38; N -1.11 -0.95 7.80; N 1.42 0.51 7.80; N -1.11 1.97 7.79; Cu 0.15 2.73 -7.66; N 6.48 0.50 4.97; Cu -2.38 -1.65 -7.66; N 1.42 -2.41 7.79; Cu 2.68 -1.65 -7.66; Cu -2.39 2.73 -7.66; Cu -3.65 0.54 -7.64; Cu 2.67 2.73 -7.66; Ta 5.63 -0.95 6.38; N -3.64 0.51 7.80; Cu 3.93 0.53 -7.66; N 1.42 3.43 7.80; N 3.95 -0.95 7.80; N 3.95 1.97 7.80; Ta 0.57 -0.95 9.29; Ta -1.96 0.51 9.29; Ta 0.58 1.97 9.29; Cu 0.15 1.23 -9.70; Ta -1.95 -2.41 9.29; Ta 3.10 0.51 9.29; Cu 1.43 -0.92 -9.70; Cu -6.18 0.53 -7.66; Cu -1.12 -0.94 -9.77; Cu 6.47 0.53 -7.64; Cu -2.40 1.26 -9.70; Ta 0.57 -3.87 9.29; Ta 3.11 -2.41 9.29; Cu 2.66 1.26 -9.70; N 6.47 0.51 7.80; Cu 0.13 -3.12 -9.70; Ta -4.48 -0.94 9.29; Cu -1.10 3.46 -9.71; Cu -3.63 -0.92 -9.71; Cu 1.41 3.44 -9.77; Cu 3.94 -0.93 -9.77; N -1.11 -0.95 10.55; N 1.42 0.51 10.55; N -1.11 1.97 10.44; N 1.42 -2.41 10.44; Ta 5.63 -0.94 9.29; Cu -4.90 1.23 -9.70; Cu 5.21 1.23 -9.70; N -3.64 0.51 10.55; N 1.42 3.43 10.55; N 3.94 -0.95 10.55; N 3.94 1.97 10.44; Cu 0.18 -0.27 -11.83; Cu -1.11 1.97 -11.62; Cu 1.42 -2.41 -11.62; Cu -2.35 -0.17 -11.83; Cu 1.36 1.97 -11.83; Cu -1.17 -2.41 -11.83; Cu 2.71 -0.17 -11.83; N 6.47 0.51 10.55; Cu 3.94 1.97 -11.62; Cu -3.70 1.97 -11.83; Cu 0.18 4.21 -11.83; Cu -4.88 -0.27 -11.83; Cu 5.23 -0.27 -11.83"}, "run_times": ["relaxations with the learned potential PET-MAD, which propose the guest's sites, 4 runs (108 to 147 atoms): 140 to 381 s each on 16 vCPUs (AMD EPYC, Intel Xeon).", "r²SCAN relaxation, 5 runs (108 to 109 atoms): 110 to 409 s each on 8 vCPUs (AMD EPYC).", "r²SCAN single point, with a search for lower electronic states, in the DFT code, 7 runs (108 to 148 atoms): 37 to 243 s each on one H100.", "r²SCAN single point, with a search for lower electronic states, in the DFT code (109 atoms): 39 s on one H200.", "PBEsol stresses of the perfect crystal, for its lattice, in the DFT code (1 atoms): 4 s on 16 vCPUs (AMD EPYC).", "PBEsol single point, with a search for lower electronic states, in the DFT code, 7 runs (108 to 148 atoms): 25 to 66 s each on one H100.", "RPBE stresses of the perfect crystal, for its lattice, in the DFT code (1 atoms): 5 s on 16 vCPUs (AMD EPYC).", "RPBE single point, with a search for lower electronic states, in the DFT code, 7 runs (108 to 148 atoms): 25 to 126 s each on one H100.", "r²SCAN relaxation, 11 runs (147 to 148 atoms): 365 to 1,701 s each on 16 vCPUs (AMD EPYC, AMD EPYC 9755, Intel Xeon, Intel Xeon 6975P-C).", "r²SCAN single point, with a search for lower electronic states, in the DFT code, 7 runs (147 to 148 atoms): 1,235 to 2,579 s each on 16 vCPUs (AMD EPYC, Intel Xeon).", "r²SCAN relaxation, 7 runs (147 to 148 atoms): 15 to 56 s each on one H100.", "PBEsol single point, with a search for lower electronic states, in the DFT code, 2 runs (147 atoms): 782 to 995 s each on 16 vCPUs (AMD EPYC, Intel Xeon).", "RPBE single point, with a search for lower electronic states, in the DFT code, 2 runs (147 atoms): 591 to 771 s each on 16 vCPUs (AMD EPYC, Intel Xeon)."]}